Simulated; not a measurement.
{"material": "amorphous Hf₅₅Sc₂₅Al₂₀ oxynitride with 50% N", "nominal_atomic_percent": {"Al": 8.26, "Hf": 22.73, "N": 29.34, "O": 29.34, "Sc": 10.33}, "how_its_cells_were_made": "The learned potential PET-MAD-S 1.6 cooled 6 melts of about 100 atoms (starting temperature 4000 to 4500 K) at 95 to 270 K/ps, with its pressure corrected to DFT's, to 45% of their starting temperature, and then to 300 K in a few ps. VASP, in r²SCAN+rVV10 without spin, then relaxed each glass's atoms and volume at 0 K. Springs kept the hot anions from pairing. So fast a quench leaves more disorder than a real glass has, and the composition may really crystallise or unmix.", "cell": "Number 2 of 6. One cell's values scatter about the glass's.", "atoms_in_the_cell": {"Al": 8, "Hf": 24, "N": 31, "O": 30, "Sc": 11}, "structure": {"method": "A learned potential's quench, last relaxed in r²SCAN+rVV10 by our DFT code.", "cubic_cell_side_angstrom": 11.03, "positions_angstrom": {"Al": [[9.1, 1.78, 0.58], [5.19, 5.02, 3.16], [0.94, 2.71, 4.11], [5.55, 8.09, 1.97], [2.81, 10.21, 5.21], [2.31, 1.79, 6.61], [3.51, 7.41, 4.2], [6.73, 6.71, 10.86]], "Hf": [[2.51, 10.12, 2.24], [6.69, 3.53, 1.07], [9.16, 8.3, 5.85], [4.43, 6.48, 7.84], [5.7, 0.08, 2.17], [9.41, 0.28, 8.1], [8.44, 7.71, 2.92], [0.82, 9.03, 9.82], [10.51, 10.01, 1.62], [2.88, 4.98, 5.56], [6.33, 0.87, 10.0], [6.8, 9.05, 8.15], [0.32, 6.81, 0.93], [1.48, 5.68, 9.04], [6.9, 4.08, 8.87], [7.84, 5.39, 6.3], [7.6, 10.7, 4.57], [10.59, 5.32, 4.26], [8.03, 2.85, 4.0], [3.83, 8.59, 10.46], [3.54, 10.45, 8.03], [3.52, 5.58, 0.43], [1.25, 7.65, 6.59], [3.73, 2.45, 1.57]], "N": [[8.76, 4.8, 8.1], [3.51, 5.15, 9.51], [2.61, 2.6, 10.96], [1.88, 6.76, 4.59], [6.41, 1.22, 3.95], [4.89, 6.85, 3.13], [7.89, 10.59, 9.2], [6.05, 5.33, 7.58], [9.23, 4.14, 5.2], [4.22, 4.05, 4.35], [2.12, 7.42, 10.62], [5.61, 1.72, 0.87], [10.21, 6.62, 2.64], [2.42, 6.12, 7.31], [7.78, 7.01, 4.67], [9.58, 9.34, 3.53], [0.77, 3.9, 8.41], [10.27, 8.6, 0.15], [0.71, 1.71, 5.68], [2.54, 9.27, 6.75], [7.54, 7.85, 9.75], [9.03, 10.49, 6.31], [10.7, 2.34, 10.97], [8.09, 7.52, 7.31], [10.46, 6.72, 5.75], [6.61, 9.35, 3.16], [2.66, 10.1, 9.84], [4.79, 8.35, 8.64], [4.67, 4.29, 1.49], [7.03, 4.96, 10.67], [1.14, 10.93, 0.98]], "O": [[4.23, 9.25, 1.42], [6.56, 9.54, 6.01], [3.35, 3.24, 6.76], [2.05, 2.51, 2.78], [4.43, 6.87, 5.75], [2.49, 1.28, 8.31], [7.22, 7.58, 1.32], [8.35, 2.65, 1.91], [5.44, 10.94, 8.43], [0.04, 10.73, 9.03], [6.29, 10.27, 0.3], [5.02, 7.05, 0.32], [5.45, 2.58, 9.07], [9.55, 2.21, 7.98], [1.66, 5.25, 1.22], [3.54, 0.68, 5.87], [8.99, 0.06, 0.96], [6.87, 4.37, 2.97], [3.72, 9.17, 4.1], [0.11, 9.14, 5.71], [7.85, 2.31, 10.37], [10.8, 3.53, 3.03], [6.81, 3.44, 5.67], [0.25, 7.58, 8.46], [1.09, 4.18, 5.16], [1.47, 10.42, 3.98], [1.23, 8.44, 2.1], [10.63, 5.66, 10.36], [3.83, 0.58, 2.59], [9.13, 1.11, 4.19]], "Sc": [[5.97, 8.03, 4.83], [3.46, 3.09, 9.02], [9.13, 6.77, 8.9], [5.07, 2.53, 5.34], [0.41, 8.14, 3.88], [10.58, 3.37, 6.71], [8.1, 9.41, 10.9], [10.65, 0.0, 5.02], [10.09, 3.7, 9.51], [1.32, 1.08, 10.23], [0.84, 3.34, 1.3]]}}, "density": {"method": "The volume that VASP's r²SCAN+rVV10 gave after the learned potential's quench.", "known_error": "It was 4% from the measured density (root mean square) in 45 oxide glasses and dense films.", "g_per_cm3": 7.31}, "thermal_conductivity": {"method": "Calculated by the harmonic theory of Allen and Feldman, in r²SCAN+rVV10 without spin, by our plane-wave PAW DFT code. That relaxed the cell's atoms again at its volume, to 0.003 eV/Å, and found its force constants by perturbation theory, at 500 eV and Γ. They were interpolated to 4×4×4 wavevectors, with the long-ranged forces of the Born charges. A mode's diffusivity sums its couplings to the others by the heat flux, and we gave that sum's delta function a Gaussian's standard deviation of 1.2 meV, which is four spacings of the lower half of the modes. The modes have Bose–Einstein statistics, and the structure is frozen at every temperature. Anharmonicity, the long free paths of sound waves, any electrons' heat and a film's interfaces are left out.", "known_error": "It usually reads low, and it failed its check on films. For about 55 bulk oxide glasses at room temperature, it gave a median 0.8 of the measured value, and 0.65 to 1.1 for eight in ten. About a quarter of those were measured as diffusivities, which we multiplied by our own heat capacities. For 19 oxide and nitride films the median was 0.8 too, but that range was 0.5 to 1.6, and it predicted the changes between one laboratory's films no better than assuming none. In–Zn and In–Ga–Zn oxides read 0.45 to 0.75, and no oxide of Hf or Zr could be checked. Other temperatures are nearly unchecked, and the cold values can be much lower still, as Si₃N₄'s was at 100 K.", "at_300_k_w_per_m_k": 0.744, "along_x_y_and_z_at_300_k_w_per_m_k": [0.739, 0.726, 0.769], "by_temperature_w_per_m_k": {"100 K": 0.358, "150 K": 0.494, "200 K": 0.601, "250 K": 0.684, "300 K": 0.744, "400 K": 0.823, "500 K": 0.868, "600 K": 0.896}}, "dielectric_response": {"method": "Perturbation theory in r²SCAN+rVV10 by our DFT code, on a shifted 2×2×2 mesh, with the ions' part from the harmonic modes at Γ. One soft mode can dominate that part in a cell.", "known_error": "These weren't themselves checked against measurements. In 356 oxide cells both constants were a median 2% above those of a method in VASP, whose static constant erred by about 25% against measured oxides. That one was 1.6 to 1.8 times too high for five of nine films with much La or Zr, and only 0.4 to 0.6 of the four highest measured constants, those of Nb₂O₅, SrTa₂O₆, LaLuO₃ and a bismuth borate.", "electronic_dielectric_constant": 5.39, "static_dielectric_constant": 21.4, "mean_born_charges_e": {"Al": 2.86, "Hf": 4.53, "N": -3.08, "O": -2.54, "Sc": 3.64}}, "notes_on_the_results": {"remarks": ["1 of the 6 melts showed Bragg peaks at first, and ended amorphous only when cooled again, faster."]}, "run_times": ["r²SCAN+rVV10 relaxation, perturbation theory with a field and Allen–Feldman sums in our DFT code (104 atoms): 913 s on 16 vCPUs (AMD EPYC)."]}